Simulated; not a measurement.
{"formula": "Y2RhSi2", "space_group": "C2/m", "property": "phonon spectrum", "method": {"name": "harmonic phonons by finite displacements in r²SCAN", "program": "The DFT code for the forces and phonopy 4.13 for the interpolation, with our own scripts for the force constants and sums", "known_error": "In our tests on crystals that r²SCAN makes magnetic metals, the highest optical frequency at Γ, without any longitudinal shift, was typically 4% from the measured one and at worst 19% (12 crystals), but it gave a stable ferromagnet (hcp Co) a large imaginary mode in two programs."}, "notes": ["The force constants are from frozen waves at 14 distinct wavevectors, on a superlattice that is at least 16 Å across.", "The k-mesh stands for a supercell 42 Å across, and not the 48 or more that we aim at in a metal, to keep within our limits on one calculation's memory and time.", "The electrons are smeared by 0.15 eV, which weakens any anomaly that comes from the Fermi surface.", "The sums over the modes are given whether or not the crystal survives to each temperature, and leave out anharmonicity, thermal expansion, the electrons' part and the spins' part.", "The k-points can move a metal's low modes far: in our tests a denser mesh raised one by half in one metal, and made a large imaginary one real in another.", "The spectrum is that of this magnetic state, and weak moments that the real metal lacks could hide an instability.", "An instability that the Fermi surface causes between the calculated wavevectors could be missed, as could a weak one to a uniform strain.", "The Debye temperature is that of a Debye spectrum with the same mean frequency, and can lie far from the usual one, which rests on the sound waves.", "The dispersion's lines are in the reciprocal axes of the conventional cell, and run from Γ up to the wave that doubles the primitive cell. A point with * is interpolated, which is least sure for the lowest branches, and can make a real mode imaginary.", "Wavevectors q are in the reciprocal axes of the conventional cell.", "The remaining notes are on the crystal's structure and ground state.", "r²SCAN can give a metal moments that are too large, or that the real one lacks, and can choose the wrong order."], "structure": {"cell": {"a": 10.627, "b": 4.199, "c": 10.063, "beta": 119.04}, "sites": [["Y", "4i", 0.0031, 0, 0.1776], ["Y", "4i", 0.1861, 0, 0.6043], ["Rh", "4i", 0.2714, 0, 0.1205], ["Si", "4i", 0.3576, 0, 0.9352], ["Si", "4i", 0.4943, 0, 0.6231]], "relaxed_in": "r²SCAN", "starting_structure": "a calculated one from the Materials Project"}, "values": {"has_imaginary_modes": false, "highest_frequency_cm-1": 375, "optical_frequencies_at_gamma_cm-1": [104, 105, 115, 124, 130, 134, 141, 145, 146, 150, 157, 160, 161, 167, 182, 233, 256, 265, 273, 290, 290, 293, 294, 324, 330, 331, 348], "frequencies_at_zone_boundary_cm-1": {"q = (0, 0, 1/2)": [55, 61, 70, 75, 94, 115, 128, 129, 134, 143, 144, 145, 148, 156, 159, 161, 163, 173, 236, 257, 266, 276, 288, 289, 295, 295, 326, 329, 330, 348], "q = (1, 0, 1/2)": [83, 97, 103, 119, 122, 122, 127, 131, 134, 134, 136, 144, 145, 157, 159, 160, 171, 172, 232, 248, 262, 267, 284, 288, 293, 302, 307, 326, 335, 340], "q = (1/2, 1/2, 0)": [94, 110, 115, 119, 120, 128, 131, 134, 139, 142, 145, 148, 154, 154, 163, 164, 172, 175, 233, 254, 262, 264, 267, 298, 302, 310, 310, 325, 350, 374], "q = (1, 0, 0)": [97, 100, 107, 113, 113, 115, 124, 130, 134, 143, 147, 148, 149, 154, 155, 162, 163, 179, 229, 253, 264, 270, 280, 288, 292, 302, 306, 327, 335, 341], "q = (1/2, 1/2, 1/2)": [100, 108, 115, 118, 120, 123, 130, 134, 139, 142, 147, 149, 153, 154, 162, 168, 171, 173, 233, 253, 256, 266, 269, 297, 305, 310, 313, 326, 351, 375]}, "dispersion_cm-1": {"(ζ, 0, 0)": {"ζ = 0": [0, 0, 0, 104, 105, 115, 124, 130, 134, 141, 145, 146, 150, 157, 160, 161, 167, 182, 233, 256, 265, 273, 290, 290, 293, 294, 324, 329, 331, 348], "ζ = 1/2": [62, 66, 90, 104, 106, 117, 123, 128, 135, 139, 149, 150, 151, 153, 154, 159, 171, 180, 233, 254, 265, 268, 289, 289, 293, 294, 316, 327, 332, 345], "ζ = 1": [97, 100, 107, 113, 113, 115, 124, 130, 134, 143, 147, 148, 149, 154, 155, 162, 163, 179, 229, 253, 264, 270, 280, 288, 292, 302, 306, 327, 335, 341]}, "(0, ζ, 0)": {"ζ = 0": [0, 0, 0, 104, 105, 115, 124, 130, 134, 141, 145, 146, 150, 157, 160, 161, 167, 182, 233, 256, 265, 273, 290, 290, 293, 294, 324, 329, 331, 348], "ζ = 1/2": [100, 111, 117, 120, 121, 124, 126, 134, 138, 143, 144, 145, 154, 155, 160, 167, 175, 175, 233, 254, 263, 264, 266, 299, 300, 310, 311, 325, 353, 373], "ζ = 1": [97, 100, 107, 113, 113, 115, 124, 130, 134, 143, 147, 148, 149, 154, 155, 162, 163, 179, 229, 253, 264, 270, 280, 288, 292, 302, 306, 327, 335, 341]}, "(0, 0, ζ)": {"ζ = 0": [0, 0, 0, 104, 105, 115, 124, 130, 134, 141, 145, 146, 150, 157, 160, 161, 167, 182, 233, 256, 265, 273, 290, 290, 293, 294, 324, 329, 331, 348], "ζ = 1/4*": [31, 35, 56, 89, 94, 125, 127, 130, 131, 143, 146, 146, 148, 156, 158, 161, 169, 174, 234, 255, 267, 274, 289, 289, 294, 295, 325, 330, 330, 348], "ζ = 1/2": [55, 61, 70, 75, 94, 115, 128, 129, 134, 143, 144, 145, 148, 156, 159, 161, 163, 173, 236, 257, 266, 276, 288, 289, 295, 295, 326, 329, 330, 348]}}, "density_of_states": {"bin_width_cm-1": 20, "percent_of_modes": [0, 0, 1, 2, 4, 9, 15, 19, 10, 0, 0, 3, 4, 8, 8, 7, 5, 4, 2]}, "mean_frequency_cm-1": 198, "mean_frequency_by_element_cm-1": {"Y": 146, "Rh": 145, "Si": 277}, "debye_temperature_of_the_mean_frequency_K": 381, "widest_gap_cm-1": 47, "branch_groups": [{"branches": 18, "range_cm-1": [0, 182], "kinetic_energy_percent": {"Y": 62, "Rh": 31}}, {"branches": 1, "range_cm-1": [229, 236], "kinetic_energy_percent": {"Si": 79, "Y": 19}}, {"branches": 11, "range_cm-1": [248, 375], "kinetic_energy_percent": {"Si": 91}}], "zero_point_energy_meV_per_atom": 36.9, "vibrational_free_energy_meV_per_atom": {"50 K": 37, "100 K": 34, "200 K": 19, "298 K": -7, "600 K": -128, "1000 K": -347}, "vibrational_entropy_J_per_K_mol_atoms": {"50 K": 2.0, "100 K": 8.5, "200 K": 20.7, "298 K": 29.5, "600 K": 46.1, "1000 K": 58.7}, "isochoric_heat_capacity_J_per_K_mol_atoms": {"50 K": 5.3, "100 K": 13.8, "200 K": 20.8, "298 K": 22.9, "600 K": 24.4, "1000 K": 24.7}, "isochoric_specific_heat_at_298_K_J_per_g_K": 0.34, "mean_on_site_force_constant_N_per_m": {"Y": 124, "Rh": 141, "Si": 134}, "rms_displacement_along_one_axis_at_298_K_Å": {"Y": 0.072, "Rh": 0.069, "Si": 0.076}, "rms_displacement_along_one_axis_at_0_K_Å": {"Y": 0.038, "Rh": 0.035, "Si": 0.049}, "rms_displacement_by_axis_at_298_K_Å": {"Y": {"a": 0.073, "b": 0.074, "c": 0.072}, "Rh": {"a": 0.069, "b": 0.066, "c": 0.071}, "Si": {"a": 0.082, "b": 0.069, "c": 0.074}}}, "ground_state": {"method": "r²SCAN", "program": "dft", "energy_above_hull_meV_per_atom": 0, "magnetic_order": "ferromagnetic"}, "notes_on_the_results": {"notes": ["The zone's boundary is listed only where a wave doubles the cell. The softest mode there has 51% of its kinetic energy on Rh, 34% on Y and 15% on Si, and moves the atoms mostly along a.", "The forces are those of its calculated ferromagnetic order at 0 K."]}, "run_times": {"this_property": ["r²SCAN single point, 179 runs (spin-polarised): from 32 s (10 atoms, 384 k-points) to 13 min (40 atoms, 96 k-points) on 16 vCPUs, summing to 9.4 h.", "phonopy, phonon spectrum and thermal properties from given force constants (10 atoms): 3 s on 4 vCPUs (AMD EPYC).", "phonopy, phonon density of states from given force constants (10 atoms): 2 s on 4 vCPUs (AMD EPYC).", "phonopy, phonon dispersion from given force constants (10 atoms): 2 s on 4 vCPUs (AMD EPYC).", "Together these used 151 vCPU-hours."]}}